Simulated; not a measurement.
{"formula": "MnPdCl6", "space_group": "P-31m", "property": "refractive index and optical absorption", "method": {"name": "r²SCAN+U+rVV10 by independent particles, moved to HSE06's gap, without excitons, local fields, phonons or spin–orbit coupling", "program": "dft", "known_error": "We have no test on magnets, and in our tests on 54 other crystals with direct gaps over 1.2 eV, it missed the refractive index measured below the gap by 3% on average."}, "notes": ["In a magnet one shift for all transitions is crude, and those within an ion's own shell, which colour many such crystals, are missing. Local fields would lower the index and the absorption most for light polarised perpendicular to its chains.", "The onsets share the error of HSE06's gap. In our tests on 44 magnetic insulators of 3d metals, HSE06 missed the measured gap, mostly an edge of absorption, by 0.7 eV on average, and was usually too wide.", "The remaining notes are on the crystal's structure and ground state.", "In our tests on five chlorides and bromides, the gap in r²SCAN with a U was up to 1.5 eV too narrow.", "r²SCAN+U+rVV10 can choose the wrong magnetic order, or give one to a crystal that really has none."], "caution": "Some of these results are doubtful; see the notes after them.", "structure": {"cell": {"a": 6.071, "c": 6.159}, "sites": [["Mn", "1a", 0, 0, 0], ["Pd", "1b", 0, 0, 0.5], ["Cl", "6k", 0.3089, 0, 0.2732]], "relaxed_in": "r²SCAN+U+rVV10 (U = 1.7 eV on Mn)", "starting_structure": "a calculated one from the Alexandria database"}, "values": {"refractive_index_at_long_wavelengths": 2.2, "electronic_permittivity": 4.86, "refractive_index_at_589_nm": 2.3, "refractive_index_at_589_nm_by_polarisation": {"across c": 2.34, "along c": 2.28}, "birefringence_at_long_wavelengths": 0.112, "birefringence_at_589_nm": 0.055, "abbe_number": null, "onset_of_direct_absorption_at_1_per_μm_eV": 1.85, "onset_above_band_gap_eV": 0.01, "onset_of_direct_absorption_at_10_per_μm_eV": 2.76, "direct_absorption_at_589_nm_per_μm": 6.6, "efficiency_of_an_ideal_solar_cell_0.5_μm_thick_by_direct_absorption_percent": 18.3}, "ground_state": {"method": "r²SCAN+U+rVV10", "program": "dft", "energy_above_hull_meV_per_atom": 53, "magnetic_order": "antiferromagnetic", "kind_of_order_is_decided_in_this_method": false}, "notes_on_the_results": {"notes": ["Every transition is moved up by 0.90 eV, which makes the least direct gap 1.85 eV, as in HSE06. That is also its band gap, to within 0.02 eV.", "The transition across r²SCAN+U+rVV10's least direct gap is weak: its Kane energy 2|p|²/m is 0.02 eV, as a mean over polarisations (0.00 across c and 0.07 along c). The first transition at that point whose mean Kane energy is 1 eV or more lies 2.17 eV higher.", "The polarisations' onsets lie close together: their spread, from where one reaches 1 per μm to where all do, is 0.08 eV.", "Up to 9 eV, the mean ε₂, smoothed by 0.1 eV, has 7 peaks, of which the lowest in energy and the most prominent are 1.4 at 2.0 eV, 5.9 at 3.2 eV, 5.6 at 4.5 eV and 6.8 at 5.2 eV.", "Light of 589 nm lies above the direct gap, so the index there is the real part of a complex one, which we haven't tested and which can change fast with the wavelength. The mean index rises by 0.0645 from 656 to 486 nm, for an Abbe number of 20.2, which doesn't count, since the crystal absorbs at or near those wavelengths.", "Sunlight (AM1.5G) offers 18.7 mA/cm² above the band gap of 1.83 eV, of which a film 500 nm thick on a mirror, with no reflection at its front, absorbs 13.0. With only the radiative loss of a perfect absorber with that gap, a film's efficiency would be 18.3%.", "The remaining notes are on the crystal's structure and ground state.", "The crystal's relaxation moved far from the starting structure.", "The crystal's relaxation began in space group C2/m with 8 atoms in the primitive cell, and ended within 0.03 Å of the higher symmetry of space group P-31m.", "The crystal lies 53 meV per atom above another structure of this formula, one from our own calculations in space group P-31c.", "The magnetic order is undecided, since the lowest states are too close to rank with confidence.", "The gap depends on the order: in r²SCAN+U+rVV10 and on the same k-points, another state, with a net moment of 5.0 μB per formula unit, has a gap that is 0.26 eV narrower."]}, "run_times": {"this_property": ["HSE06 single point with band energies (16 atoms, 24 k-points, bands at 5 k-points, spin-polarised): 95 s on 16 vCPUs (Intel Xeon).", "r²SCAN+U+rVV10 single point with independent-particle optics (16 atoms, 96 k-points, 24-point k-mesh for the optics, 167 bands, k·p interpolation between the k-points, spin-polarised): 80 s on 16 vCPUs (Intel Xeon).", "r²SCAN+U+rVV10 single point with independent-particle optics (16 atoms, 96 k-points, 1 k-point for the optics, 44 empty bands, spin-polarised): 54 s on 16 vCPUs (Intel Xeon).", "Together these used 61 vCPU-minutes."]}}